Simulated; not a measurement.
{"formula": "La2ZrS5", "space_group": "Pnma", "property": "the gap in a hybrid made for molecules, with unscreened exchange at long range", "method": {"name": "a long-range corrected hybrid, starting from the crystal as relaxed in r²SCAN", "program": "dft", "settings": {"hybrid": "CAM-B3LYP"}, "run_in": "CAM-B3LYP", "as_run": ["The DFT code calculated the crystal as relaxed in r²SCAN, with no atom moved, in CAM-B3LYP, which has 19% exact exchange at short range and 65% at long range, with parameters fitted to molecules."], "in_general": "CAM-B3LYP (Yanai et al., 2004) and LC-ωPBE (Vydrov and Scuseria, 2006) lack a crystal's screening. Spin–orbit coupling and zero-point motion are left out. Allowing for those, in our tests CAM-B3LYP's gaps were 1 to 3 eV too wide in semiconductors and main-group oxides, and LC-ωPBE's 4 to 5, reaching 5 and 7 with partly filled d shells. CAM-B3LYP was within about 1 eV in alkali halides and alkaline-earth fluorides. The DFT code gives the levels and the moments. Our own scripts find the band edges, taking levels between the k-mesh's points from a like hybrid of shorter range."}, "notes": ["The DFT code calculated the crystal as relaxed in r²SCAN, with no atom moved, in CAM-B3LYP, which has 19% exact exchange at short range and 65% at long range, with parameters fitted to molecules."], "values": {"band_gap_by_CAM-B3LYP_in_eV": 4.65}, "structure": {"cell": {"a": 11.599, "b": 8.224, "c": 7.445}, "sites": [["La", "8d", 0.1724, 0.0013, 0.0529], ["Zr", "4c", 0.0093, 0.25, 0.5729], ["S", "4c", 0.0046, 0.25, 0.9417], ["S", "4c", 0.19, 0.25, 0.3576], ["S", "4c", 0.2932, 0.25, 0.8368], ["S", "8d", 0.0762, 0.5339, 0.6739]], "relaxed_in": "r²SCAN", "starting_structure": "a measured one from the Crystallography Open Database"}, "notes_on_the_results": {"notes": ["Band gap (CAM-B3LYP): 4.65 eV, direct, at Γ. r²SCAN's own gap is 1.42 eV, and direct."]}, "run_times": {"this_calculation": ["CAM-B3LYP single point (32 atoms, 18 k-points): 4.3 min on 32 vCPUs (AMD EPYC).", "The DFT code, double-range-separated hybrid single point with band energies (32 atoms, 18 k-points, bands at 1 k-point): 4.2 min on 32 vCPUs (AMD EPYC).", "Together these used 4.5 vCPU-hours."]}}